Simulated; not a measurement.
{"formula": "Sr2HfO4", "space_group": "P4_2/ncm", "property": "shifts of the vibrations at Γ with pressure", "method": {"name": "harmonic modes at Γ, from force constants by perturbation theory in r²SCAN, in cells with 2% less and more volume, with the shape and atoms relaxed", "program": "The DFT code, with our own scripts for the modes and their slopes", "known_error": "In our tests on 14 insulators without moments, half of 62 measured slopes, all under 10 cm⁻¹ per GPa, were met within 0.4, and nine in ten within 1.1."}, "notes": ["A Grüneisen parameter is −d ln ν/d ln V, and a slope is that times the frequency over the bulk modulus, both at zero pressure and 0 K.", "Under 50 cm⁻¹ neither a Grüneisen parameter nor a slope counts as a value, since a small error in the forces can change them much.", "In our tests, two codes' Grüneisen parameters differed by up to 0.15 for lines above 170 cm⁻¹, and mostly by up to 0.4 for those from 90 to 150, and none under 90 was compared. For a line near 90 cm⁻¹ that pressure softens fast, they were −5.9 and −4.4.", "Polar modes are taken at their transverse frequencies.", "The values leave out spin–orbit coupling.", "The remaining notes are on the crystal's structure and ground state.", "The gap in r²SCAN is typically 20 to 30% too narrow, by our tests."], "values": {"highest_mode_slope_cm-1_per_GPa": 8.9, "highest_mode_gruneisen_parameter": 1.41, "least_gruneisen_parameter_of_modes_from_50_cm-1": -0.2, "modes": [{"frequency_cm-1": 44, "symmetry": "Eg", "allowed_in": "Raman", "gruneisen_parameter": null, "slope_cm-1_per_GPa": null, "kinetic_energy_and_motion": "O 88%"}, {"frequency_cm-1": 60, "symmetry": "Eu", "allowed_in": "infrared", "gruneisen_parameter": -0.2, "slope_cm-1_per_GPa": -0.1, "kinetic_energy_and_motion": "Hf 58%, Sr 29%"}, {"frequency_cm-1": 95, "symmetry": "B1g", "allowed_in": "Raman", "gruneisen_parameter": 0.3, "slope_cm-1_per_GPa": 0.2, "kinetic_energy_and_motion": "O 96%"}, {"frequency_cm-1": 98, "symmetry": "B1u", "allowed_in": "neither Raman nor infrared", "gruneisen_parameter": 1.6, "slope_cm-1_per_GPa": 1.2, "kinetic_energy_and_motion": "Sr 73%, Hf 24%"}, {"frequency_cm-1": 101, "symmetry": "A1u", "allowed_in": "neither Raman nor infrared", "gruneisen_parameter": 2.2, "slope_cm-1_per_GPa": 1.8, "kinetic_energy_and_motion": "Sr 89%"}, {"frequency_cm-1": 102, "symmetry": "Eg", "allowed_in": "Raman", "gruneisen_parameter": 2.2, "slope_cm-1_per_GPa": 1.7, "kinetic_energy_and_motion": "Sr 94%"}, {"frequency_cm-1": 114, "symmetry": "B1u", "allowed_in": "neither Raman nor infrared", "gruneisen_parameter": 2.0, "slope_cm-1_per_GPa": 1.8, "kinetic_energy_and_motion": "Hf 78%"}, {"frequency_cm-1": 116, "symmetry": "B1g", "allowed_in": "Raman", "gruneisen_parameter": 1.9, "slope_cm-1_per_GPa": 1.7, "kinetic_energy_and_motion": "Sr 96%"}, {"frequency_cm-1": 117, "symmetry": "Eu", "allowed_in": "infrared", "gruneisen_parameter": 1.0, "slope_cm-1_per_GPa": 0.9, "kinetic_energy_and_motion": "Sr 57%, Hf 39%"}, {"frequency_cm-1": 122, "symmetry": "A2u", "allowed_in": "infrared", "gruneisen_parameter": 1.9, "slope_cm-1_per_GPa": 1.7, "kinetic_energy_and_motion": "Sr 78%, Hf 18%"}, {"frequency_cm-1": 122, "symmetry": "B2u", "allowed_in": "neither Raman nor infrared", "gruneisen_parameter": 2.5, "slope_cm-1_per_GPa": 2.3, "kinetic_energy_and_motion": "Sr 88%"}, {"frequency_cm-1": 125, "symmetry": "A1g", "allowed_in": "Raman", "gruneisen_parameter": 2.1, "slope_cm-1_per_GPa": 2.1, "kinetic_energy_and_motion": "Sr 100%"}, {"frequency_cm-1": 125, "symmetry": "Eg", "allowed_in": "Raman", "gruneisen_parameter": 2.3, "slope_cm-1_per_GPa": 2.2, "kinetic_energy_and_motion": "Sr 93%"}, {"frequency_cm-1": 126, "symmetry": "A2g", "allowed_in": "neither Raman nor infrared", "gruneisen_parameter": 2.2, "slope_cm-1_per_GPa": 2.2, "kinetic_energy_and_motion": "Sr 72%, O 28%"}, {"frequency_cm-1": 132, "symmetry": "Eu", "allowed_in": "infrared", "gruneisen_parameter": 2.2, "slope_cm-1_per_GPa": 2.3, "kinetic_energy_and_motion": "Sr 64%, Hf 25%"}, {"frequency_cm-1": 140, "symmetry": "Eu", "allowed_in": "infrared", "gruneisen_parameter": 2.7, "slope_cm-1_per_GPa": 2.9, "kinetic_energy_and_motion": "Sr 66%, Hf 27%"}, {"frequency_cm-1": 142, "symmetry": "B2g", "allowed_in": "Raman", "gruneisen_parameter": 1.8, "slope_cm-1_per_GPa": 1.9, "kinetic_energy_and_motion": "Sr 89%"}, {"frequency_cm-1": 160, "symmetry": "A2u", "allowed_in": "infrared", "gruneisen_parameter": 2.6, "slope_cm-1_per_GPa": 3.3, "kinetic_energy_and_motion": "Sr 57%, Hf 33%"}, {"frequency_cm-1": 161, "symmetry": "Eg", "allowed_in": "Raman", "gruneisen_parameter": 2.1, "slope_cm-1_per_GPa": 2.6, "kinetic_energy_and_motion": "Sr 98%"}, {"frequency_cm-1": 162, "symmetry": "A1g", "allowed_in": "Raman", "gruneisen_parameter": 0.7, "slope_cm-1_per_GPa": 0.8, "kinetic_energy_and_motion": "O 68%, Sr 32%"}, {"frequency_cm-1": 164, "symmetry": "B2g", "allowed_in": "Raman", "gruneisen_parameter": 1.5, "slope_cm-1_per_GPa": 1.9, "kinetic_energy_and_motion": "Sr 95%"}, {"frequency_cm-1": 168, "symmetry": "B1u", "allowed_in": "neither Raman nor infrared", "gruneisen_parameter": 1.9, "slope_cm-1_per_GPa": 2.5, "kinetic_energy_and_motion": "Sr 88%"}, {"frequency_cm-1": 171, "symmetry": "Eu", "allowed_in": "infrared", "gruneisen_parameter": 1.07, "slope_cm-1_per_GPa": 1.4, "kinetic_energy_and_motion": "Hf 51%, Sr 29%, O 20%"}, {"frequency_cm-1": 174, "symmetry": "A2g", "allowed_in": "neither Raman nor infrared", "gruneisen_parameter": 0.58, "slope_cm-1_per_GPa": 0.8, "kinetic_energy_and_motion": "O 73%, Sr 27%"}, {"frequency_cm-1": 192, "symmetry": "A1u", "allowed_in": "neither Raman nor infrared", "gruneisen_parameter": 1.54, "slope_cm-1_per_GPa": 2.3, "kinetic_energy_and_motion": "O 57%, Hf 39%"}, {"frequency_cm-1": 202, "symmetry": "B1u", "allowed_in": "neither Raman nor infrared", "gruneisen_parameter": 1.47, "slope_cm-1_per_GPa": 2.3, "kinetic_energy_and_motion": "Hf 41%, O 37%, Sr 23%"}, {"frequency_cm-1": 204, "symmetry": "Eu", "allowed_in": "infrared", "gruneisen_parameter": 0.22, "slope_cm-1_per_GPa": 0.3, "kinetic_energy_and_motion": "O 85%"}, {"frequency_cm-1": 206, "symmetry": "Eu", "allowed_in": "infrared", "gruneisen_parameter": 1.42, "slope_cm-1_per_GPa": 2.2, "kinetic_energy_and_motion": "O 70%, Hf 24%"}, {"frequency_cm-1": 208, "symmetry": "A2u", "allowed_in": "infrared", "gruneisen_parameter": 1.33, "slope_cm-1_per_GPa": 2.1, "kinetic_energy_and_motion": "Hf 59%, O 29%"}, {"frequency_cm-1": 215, "symmetry": "A1g", "allowed_in": "Raman", "gruneisen_parameter": 2.12, "slope_cm-1_per_GPa": 3.5, "kinetic_energy_and_motion": "Sr 68%, O 32%"}, {"frequency_cm-1": 216, "symmetry": "B2u", "allowed_in": "neither Raman nor infrared", "gruneisen_parameter": 1.64, "slope_cm-1_per_GPa": 2.7, "kinetic_energy_and_motion": "Hf 68%, O 30%"}, {"frequency_cm-1": 221, "symmetry": "B2g", "allowed_in": "Raman", "gruneisen_parameter": 1.18, "slope_cm-1_per_GPa": 2.0, "kinetic_energy_and_motion": "O 91%"}, {"frequency_cm-1": 235, "symmetry": "Eu", "allowed_in": "infrared", "gruneisen_parameter": 1.14, "slope_cm-1_per_GPa": 2.1, "kinetic_energy_and_motion": "O 85%"}, {"frequency_cm-1": 247, "symmetry": "Eu", "allowed_in": "infrared", "gruneisen_parameter": 1.25, "slope_cm-1_per_GPa": 2.4, "kinetic_energy_and_motion": "O 95%"}, {"frequency_cm-1": 248, "symmetry": "Eg", "allowed_in": "Raman", "gruneisen_parameter": 0.66, "slope_cm-1_per_GPa": 1.3, "kinetic_energy_and_motion": "O 98%"}, {"frequency_cm-1": 257, "symmetry": "A2u", "allowed_in": "infrared", "gruneisen_parameter": 0.15, "slope_cm-1_per_GPa": 0.3, "kinetic_energy_and_motion": "O 91%"}, {"frequency_cm-1": 259, "symmetry": "B1u", "allowed_in": "neither Raman nor infrared", "gruneisen_parameter": 0.46, "slope_cm-1_per_GPa": 0.9, "kinetic_energy_and_motion": "O 82%, Hf 17%"}, {"frequency_cm-1": 274, "symmetry": "Eg", "allowed_in": "Raman", "gruneisen_parameter": 0.58, "slope_cm-1_per_GPa": 1.2, "kinetic_energy_and_motion": "O 100%"}, {"frequency_cm-1": 289, "symmetry": "A1u", "allowed_in": "neither Raman nor infrared", "gruneisen_parameter": 0.51, "slope_cm-1_per_GPa": 1.1, "kinetic_energy_and_motion": "Hf 50%, O 43%"}, {"frequency_cm-1": 302, "symmetry": "B1u", "allowed_in": "neither Raman nor infrared", "gruneisen_parameter": 0.31, "slope_cm-1_per_GPa": 0.7, "kinetic_energy_and_motion": "O 75%, Hf 20%"}, {"frequency_cm-1": 310, "symmetry": "A2u", "allowed_in": "infrared", "gruneisen_parameter": 0.69, "slope_cm-1_per_GPa": 1.7, "kinetic_energy_and_motion": "O 73%, Hf 26%"}, {"frequency_cm-1": 321, "symmetry": "B2u", "allowed_in": "neither Raman nor infrared", "gruneisen_parameter": 0.3, "slope_cm-1_per_GPa": 0.8, "kinetic_energy_and_motion": "O 67%, Hf 23%"}, {"frequency_cm-1": 341, "symmetry": "A2u", "allowed_in": "infrared", "gruneisen_parameter": 0.32, "slope_cm-1_per_GPa": 0.8, "kinetic_energy_and_motion": "O 79%"}, {"frequency_cm-1": 362, "symmetry": "B1g", "allowed_in": "Raman", "gruneisen_parameter": 0.35, "slope_cm-1_per_GPa": 1.0, "kinetic_energy_and_motion": "O 100%"}, {"frequency_cm-1": 373, "symmetry": "A1g", "allowed_in": "Raman", "gruneisen_parameter": 0.5, "slope_cm-1_per_GPa": 1.4, "kinetic_energy_and_motion": "O 100%"}, {"frequency_cm-1": 376, "symmetry": "A2g", "allowed_in": "neither Raman nor infrared", "gruneisen_parameter": 0.32, "slope_cm-1_per_GPa": 0.9, "kinetic_energy_and_motion": "O 98%"}, {"frequency_cm-1": 390, "symmetry": "B2g", "allowed_in": "Raman", "gruneisen_parameter": 0.47, "slope_cm-1_per_GPa": 1.4, "kinetic_energy_and_motion": "O 98%"}, {"frequency_cm-1": 401, "symmetry": "B1u", "allowed_in": "neither Raman nor infrared", "gruneisen_parameter": 0.52, "slope_cm-1_per_GPa": 1.6, "kinetic_energy_and_motion": "O 92%"}, {"frequency_cm-1": 413, "symmetry": "Eg", "allowed_in": "Raman", "gruneisen_parameter": 0.71, "slope_cm-1_per_GPa": 2.3, "kinetic_energy_and_motion": "O 100%"}, {"frequency_cm-1": 460, "symmetry": "Eu", "allowed_in": "infrared", "gruneisen_parameter": 1.9, "slope_cm-1_per_GPa": 6.7, "kinetic_energy_and_motion": "O 97%; stretches Hf–O"}, {"frequency_cm-1": 478, "symmetry": "A2u", "allowed_in": "infrared", "gruneisen_parameter": 1.55, "slope_cm-1_per_GPa": 5.7, "kinetic_energy_and_motion": "O 98%; stretches Hf–O"}, {"frequency_cm-1": 522, "symmetry": "Eg", "allowed_in": "Raman", "gruneisen_parameter": 1.63, "slope_cm-1_per_GPa": 6.6, "kinetic_energy_and_motion": "O 99%; stretches Hf–O"}, {"frequency_cm-1": 542, "symmetry": "Eu", "allowed_in": "infrared", "gruneisen_parameter": 2.0, "slope_cm-1_per_GPa": 8.3, "kinetic_energy_and_motion": "O 99%; stretches Hf–O"}, {"frequency_cm-1": 565, "symmetry": "B1u", "allowed_in": "neither Raman nor infrared", "gruneisen_parameter": 1.08, "slope_cm-1_per_GPa": 4.7, "kinetic_energy_and_motion": "O 91%; stretches Hf–O"}, {"frequency_cm-1": 587, "symmetry": "Eu", "allowed_in": "infrared", "gruneisen_parameter": 2.14, "slope_cm-1_per_GPa": 9.7, "kinetic_energy_and_motion": "O 98%; stretches Hf–O"}, {"frequency_cm-1": 591, "symmetry": "A1g", "allowed_in": "Raman", "gruneisen_parameter": 1.15, "slope_cm-1_per_GPa": 5.2, "kinetic_energy_and_motion": "O 100%; stretches Hf–O"}, {"frequency_cm-1": 622, "symmetry": "Eg", "allowed_in": "Raman", "gruneisen_parameter": 2.09, "slope_cm-1_per_GPa": 10.0, "kinetic_energy_and_motion": "O 100%; stretches Hf–O"}, {"frequency_cm-1": 653, "symmetry": "B2g", "allowed_in": "Raman", "gruneisen_parameter": 1.22, "slope_cm-1_per_GPa": 6.1, "kinetic_energy_and_motion": "O 96%; stretches Hf–O"}, {"frequency_cm-1": 822, "symmetry": "Eg", "allowed_in": "Raman", "gruneisen_parameter": 1.41, "slope_cm-1_per_GPa": 8.9, "kinetic_energy_and_motion": "O 100%; stretches Hf–O"}], "bulk_modulus_GPa": 130, "percent_change_of_axes_for_1_percent_of_volume": {"a": 0.33, "c": 0.34}}, "structure": {"origin_choice": 2, "cell": {"a": 5.821, "c": 12.575}, "sites": [["Sr", "8i", 0.0139, 0.0139, 0.1483], ["Hf", "4c", 0, 0, 0.5], ["O", "4a", 0.75, 0.25, 0], ["O", "4e", 0.25, 0.25, 0.4736], ["O", "8i", 0.0444, 0.0444, 0.6636]], "relaxed_in": "r²SCAN", "starting_structure": "a calculated one from the Materials Project"}, "ground_state": {"method": "r²SCAN", "program": "dft", "energy_above_hull_meV_per_atom": 11, "magnetic_order": "none"}, "notes_on_the_results": {"notes": ["A separate calculation of its harmonic spectrum, by frozen waves, found no imaginary mode at its own wavevectors."]}, "run_times": {"this_property": ["r²SCAN relaxation in a fixed cell, 5 runs (28 atoms, 100 k-points): from 15 s (3 steps) to 26 s (4 steps) on 16 vCPUs (AMD EPYC), summing to 97 s.", "r²SCAN DFPT Γ-point phonons with their ground state, 3 runs (28 atoms, 32 k-points): 62 to 75 s each on 16 vCPUs (AMD EPYC), summing to 3.4 min.", "Together these used 81 vCPU-minutes."]}}